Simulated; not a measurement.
{"formula": "Fr2NaEuBr6", "space_group": "Fm-3m", "property": "refractive index and optical absorption", "method": {"name": "r²SCAN+rVV10 by independent particles, moved to HSE06's gap, without excitons, local fields, phonons or spin–orbit coupling", "program": "dft", "known_error": "We have no test on magnets, and in our tests on 54 other crystals with direct gaps over 1.2 eV, it missed the refractive index measured below the gap by 3% on average."}, "notes": ["Spin–orbit coupling, which is left out, splits a partly filled f shell, and may change the gap and this spectrum markedly.", "The onsets share the error of HSE06's gap. We have no test on trivalent europium, whose empty 4f level may set the gap, and in our tests on three chalcogenides of divalent europium, whose gaps start from 4f levels, HSE06 was 1 to 1.5 eV narrower than the measured gap.", "The remaining notes are on the crystal's structure and ground state.", "Nearly all the compounds of Fr from which the hull is built are copies of like elements' compounds, so a missing competing phase is likelier than usual.", "r²SCAN puts Eu's filled 4f levels too high, which narrows the gap of a compound of divalent Eu or closes it, and its volume can be 5% too small. It also binds trivalent Eu too weakly, by about 0.6 eV for each Eu atom beyond its usual error, in our test against measurement.", "Beside the open 4f shell of trivalent Ce, Eu or Yb, the gap in r²SCAN+rVV10 usually opens at the 4f levels, and was 4 to 8 times too narrow in our tests on five oxides.", "r²SCAN+rVV10 can choose the wrong magnetic order, or give one to a crystal that really has none."], "caution": "Some of these results are doubtful; see the notes after them.", "values": {"refractive_index_at_long_wavelengths": 1.85, "electronic_permittivity": 3.44, "refractive_index_at_589_nm": 2.04, "abbe_number": null, "onset_of_direct_absorption_at_1_per_μm_eV": 1.65, "onset_above_band_gap_eV": 0.06, "onset_of_direct_absorption_at_10_per_μm_eV": 2.16, "direct_absorption_at_589_nm_per_μm": 7.5, "efficiency_of_an_ideal_solar_cell_0.5_μm_thick_by_direct_absorption_percent": 28.4}, "structure": {"cell": {"a": 11.348}, "sites": [["Fr", "8c", 0.25, 0.25, 0.25], ["Na", "4a", 0, 0, 0], ["Eu", "4b", 0.5, 0.5, 0.5], ["Br", "24e", 0.2509, 0, 0]], "relaxed_in": "r²SCAN+rVV10", "starting_structure": "a guess, made by putting other elements into another crystal's structure, with its cell estimated from like compounds, by learned potentials and a fit to DFT's volumes"}, "ground_state": {"method": "r²SCAN+rVV10", "program": "dft", "energy_above_hull_meV_per_atom": 0, "magnetic_order": "antiferromagnetic", "kind_of_order_is_decided_in_this_method": false}, "notes_on_the_results": {"notes": ["Every transition is moved up by 1.31 eV, which makes the least direct gap 1.60 eV, as in HSE06. That is also its band gap, to within 0.02 eV.", "The transition across r²SCAN+rVV10's least direct gap is forbidden or nearly so: its Kane energy 2|p|²/m is under 0.01 eV. No transition at that point up to 3.0 eV higher has a mean Kane energy of 1 eV.", "The polarisations' onsets lie close together: their spread, from where one reaches 1 per μm to where all do, is 0.02 eV.", "Up to 9 eV, the mean ε₂, smoothed by 0.1 eV, has peaks of 1.9 at 2.2 eV, 0.60 at 2.9 eV and 2.5 at 6.9 eV.", "Light of 589 nm lies above the direct gap, so the index there is the real part of a complex one, which we haven't tested and which can change fast with the wavelength. The mean index doesn't rise from 656 nm to 486, where it is 2.02 and 1.64, so it has no Abbe number.", "Sunlight (AM1.5G) offers 25.9 mA/cm² above the band gap of 1.59 eV, of which a film 500 nm thick on a mirror, with no reflection at its front, absorbs 24.0. With only the radiative loss of a perfect absorber with that gap, a film's efficiency would be 28.4%. That is as uncertain as the absorption near the edge.", "The shift exceeds the gap that it corrects, so the strength of the absorption near the edge is uncertain. Where that absorption is strong, the index is uncertain too, even at long wavelengths. In a magnet one shift for all transitions is crude, and those within an ion's own shell, which colour many such crystals, are missing. Its magnetic order, with its orbitals, has less symmetry than the given structure, and so adds to any difference between polarisations. Domains, or warmth, would average that part out. r²SCAN+rVV10 misplaces the f levels of Eu, so the transitions from or to them are unreliable.", "The order of its spins splits polarisations that the given structure makes alike, so the spread of the onsets is unsure, and the birefringence may owe something to that order.", "The remaining notes are on the crystal's structure and ground state.", "Its Eu has a moment of about 6 μB, which marks it as trivalent, or nearly so. The real trivalent ion has no moment in its ground state, since its orbital moment, which is left out here, cancels its spin. r²SCAN+rVV10 also puts its one empty majority-spin 4f level at or just above the Fermi level, which closes any real gap or makes it far too narrow.", "The magnetic order is undecided, since the lowest states are too close to rank with confidence. The spins lie 8.0 Å or more apart and hardly couple, so they would be paramagnetic at all but the lowest temperatures.", "A distortion to a lower symmetry strains the crystal by up to 1.3%, which is averaged out in the structure that is given."]}, "run_times": {"this_property": ["HSE06 single point (20 atoms, 2×2×2 k-mesh, spin-polarised): 10 min on 32 vCPUs (Intel Xeon).", "PBEsol+U single point, 4 runs (20 atoms, 4 k-points, spin-polarised): 20 s to 3.6 min each on 4 vCPUs, summing to 4.9 min.", "PBEsol+U search for the lowest filling of the orbitals (20 atoms, 4 k-points, spin-polarised, light settings): 2.4 min on 4 vCPUs (Intel Xeon).", "HSE06 single point (20 atoms, 2×2×2 k-mesh, spin-polarised): 35 s on 32 vCPUs (Intel Xeon).", "r²SCAN+rVV10 single point with independent-particle optics, 2 runs (20 atoms, 64 k-points, spin-polarised): 3.0 min (1 k-point for the optics, 52 empty bands) and 32 min (147 empty bands, k·p interpolation between the k-points) on 16 vCPUs (Intel Xeon).", "Together these used 16 vCPU-hours."]}}